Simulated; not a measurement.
{"formula": "Ca2MgP2", "space_group": "Cmc2_1", "property": "effective masses", "method": {"name": "r²SCAN without spin–orbit coupling or phonons, as the bare bands' conductivity masses, averaged over each edge's carriers at 300 K", "program": "The DFT code and BoltzTraP2 26.3.1", "known_error": "In our tests against HSE06 with spin–orbit coupling, r²SCAN's mean masses were 8% off for the electrons of 12 semiconductors and 13% off for the holes of nine, which were mostly too light."}, "notes": ["A carrier's mass is the harmonic mean over directions.", "The distance to the next band is the least at one k-point, among the states within 0.1 eV of the edge.", "Coordinates of k are in the reciprocal axes of the conventional cell.", "The remaining notes are on the crystal's structure and ground state.", "The gap in r²SCAN is typically 20 to 30% too narrow, by our tests."], "structure": {"cell": {"a": 4.175, "b": 15.83, "c": 7.132}, "sites": [["Ca", "4a", 0, 0.0371, 0], ["Ca", "4a", 0, 0.2021, 0.3394], ["Mg", "4a", 0, 0.4029, 0.1541], ["P", "4a", 0, 0.1757, 0.7454], ["P", "4a", 0, 0.44, 0.7952]], "relaxed_in": "r²SCAN", "starting_structure": "a calculated one, made by putting other elements into a structure from the Materials Project or the Crystallography Open Database and relaxing it with the learned potential PET-OMat"}, "values": {"electron_mass_mₑ": 0.41, "electron_masses_by_direction_mₑ": {"along a": 0.19, "along c": 0.98, "along b": 1.1}, "electron_density_of_states_mass_mₑ": 0.56, "effective_density_of_conduction_states_at_300_K_per_cm3": 1.1e+19, "conduction_bottom_at": "zone-boundary point k = (0, 1, 0)", "distance_to_the_next_conduction_band_eV": 0.94, "hole_mass_mₑ": 1.0, "hole_masses_by_direction_mₑ": {"along c": 0.96, "along a": 0.96, "along b": 1.1}, "hole_density_of_states_mass_mₑ": 1.7, "effective_density_of_valence_states_at_300_K_per_cm3": 5.8e+19, "valence_top_at": "near k = (0.06, 0, 0)", "distance_to_the_next_valence_band_eV": 0.0}, "ground_state": {"method": "r²SCAN", "program": "dft", "energy_above_hull_meV_per_atom": 0, "magnetic_order": "none"}, "run_times": {"this_property": ["r²SCAN single point with band energies, 2 runs (10 atoms, 48 k-points): 9 s (bands at 1 k-point) and 21 s (bands at 51 k-points) on 4 vCPUs (AMD EPYC).", "r²SCAN single point with band energies, 5 runs (10 atoms, 48 k-points): from 7 s (bands at 185 k-points) to 17 s (bands at 320 k-points) on 16 vCPUs (AMD EPYC), summing to 61 s.", "BoltzTraP2, band interpolation and Boltzmann transport (10 atoms, 6 bands, 702 irreducible k-points): 24 s on 4 vCPUs (AMD EPYC).", "Together these used 20 vCPU-minutes."]}}